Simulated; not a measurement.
{"step": "HCOOH* → HCO* + OH*", "covered_by": "CO*, 12 in the cell, or 10.7 a nm²", "face": "Mo(110)", "about": "Part of a network of reactions for the thermal atomic layer deposition of Mo on itself. The slab was cut from the crystal at rev-vdW-DF2's lattice (a = 3.149 Å), and is 6.7 Å thick, with its lowest 50% of atoms held. In rev-vdW-DF2's tests of this slab with Cl, CO and an adatom, a finer k-mesh than the energies' moved an energy of adsorption by up to 0.03 eV (1.5%), a wider cell (where the site was the same) by 0.02 eV (0.8%), and more held layers by 0.02 eV (0.9%), where the percentages are of those energies' mean size. ", "method": "Plane-wave PAW DFT in our DFT code. rev-vdW-DF2 made the structures and vibrations, from starts that learned potentials proposed, and r²SCAN+rVV10, optB88-vdW and RPBE are single points on those structures. optB88-vdW is close kin to rev-vdW-DF2, so their agreement shows little. RPBE has no dispersion, so it binds large fragments too weakly, to the slab and to each other. A star marks what is adsorbed. Energies are electronic, with no zero-point energy unless they say so. PET-MAD ran with D3 dispersion. The slab is Mo64, with its lowest 32 atoms held, in a cell of 1.12 nm² by 22.5 Å, with a dipole correction. Its k-mesh is 2×2 shifted for structures and 3×3 for energies, which are extrapolated from a Gaussian smearing of 0.2 eV. Each energy had a search for lower electronic states. rev-vdW-DF2's also tested for a magnet, and the other methods have spin only where it found one. In a bond or a structure the slab's atoms are marked (s) and the layer's (l), and z is from the slab's highest atom under the layer alone. Atoms count as bonded within 1.22 times the sum of their covalent radii plus 0.1 Å, and hollows of different stacking aren't told apart. Wavenumbers are with the slab held still, so by the reduced mass the stretch of a bond to one of its atoms is too low, by up to about half where that atom is much the lighter. The layer is held still too, so the stretch of a heavy atom's bond to one of its light atoms can be several times too low. The layer's copies are spectators, and whatever the equation names is added to them. Every structure has that same count, which stay whole on the slab but are arranged anew, and its energy is taken against the layer alone, as its own search arranged it, which needn't be the lowest way. What is added can squeeze the spectators into the rest of a small cell, which can cost more than on a wide face at this coverage. Only a metal atom that is added, bare or in a complex, may bond to spectators, and not if one of its ligands is their like. Any other bond to one counts as another species, and so as another step. Whether such a layer would form, or last at a process's temperature, isn't tested here. Each reactant and product is at its lowest found, in a cell of its own with the whole layer.", "the_layer_alone_in_rev-vdW-DF2": {"copies_by_their_bonds": {"C to 1 Mo": 8, "C to 3 Mo": 4}}, "search": "The learned potential PET-MAD began 18 scans and 40 guesses with the bonds half made, tried tops in 96 further arrangements of the spectators, and refined the lowest. DFT tried 3 of its lowest paths, and a lower one may exist. Moves between sites, of the spectators too, are taken to be faster than the step.", "known_errors": ["Against 15 barriers of small molecules on Ru, Rh, Ir and NiAl, derived from measurements (three are those of functionals that match molecular beams, one of them RPBE), the mean absolute error was 0.41 eV (46% of the mean size) in rev-vdW-DF2, 0.50 (55%) in r²SCAN+rVV10, 0.35 (39%) in optB88-vdW and 0.16 (18%) in RPBE. On average rev-vdW-DF2 put the 7 from the gas 0.56 eV (77%) too low, the 5 splittings on the surface 0.29 eV (31%) too low and the 3 recombinations 0.28 eV (22%) too high. In rev-vdW-DF2, 29 differences between them of over 0.2 eV (0.87 on average) were 58% off, and 86% had the right sign. So rev-vdW-DF2 missed our pass mark (0.2 eV and 25%, with differences under 50% off and 85% right in sign). RPBE met it. Trends between faces are barely tested. No measured case had a halogen, a precursor or a large ligand, or was on Mo or a silicide.", "That check is of clean faces. Among spectators only two values were checked, water's binding among O on Ru and CO's barrier to burning among O on Rh (with 0.44 of a layer, against the measured 0.5), and the mean absolute error was 0.18 eV (20% of the mean size) in rev-vdW-DF2, 0.33 (37%) in r²SCAN+rVV10, 0.18 (21%) in optB88-vdW and 0.27 (30%) in RPBE. These are too few for a pass.", "A lower arrangement may exist. A fragment that is no step's reactant has seldom had such a start.", "Of 161 random states and tops on covered faces, a search twice as long from another seed found one lower by over 0.1 eV for 29 (18%), by 1.12 eV at most, and only a higher one for 25. It found one for 1 of the 2 that had none.", "In 14 random cases with no spin in the narrower cells, VASP's r²SCAN+rVV10 gave the saddles' heights over their two ends within 0.008 eV of this program's on average (1.0% of their mean size), and 0.04 eV at worst."], "outcome": "The top is a saddle that was converged on DFT's forces, with a negative curvature along its mode. DFT relaxations from its two sides gave the structures before and after it. Those could stop at 0.05 eV/Å, so either may be a shelf and no true minimum.", "top_above_the_reactants_eV": {"covered": {"rev-vdW-DF2": 0.79, "r²SCAN+rVV10": 0.76, "optB88-vdW": 0.81, "RPBE": 1.27, "range": "0.51 eV, 56% of their mean size (0.05 eV without RPBE)"}, "clean": {"rev-vdW-DF2": 0.25, "r²SCAN+rVV10": 0.28, "optB88-vdW": 0.22, "RPBE": 0.21}}, "top_above_the_free_molecule_eV": {"covered": {"rev-vdW-DF2": 0.07, "r²SCAN+rVV10": -0.24, "optB88-vdW": 0.14, "RPBE": 1.96, "range": "2.20 eV, 365% of their mean size (0.38 eV without RPBE)", "signs": "differ"}, "clean": {"rev-vdW-DF2": -1.44, "r²SCAN+rVV10": -1.65, "optB88-vdW": -1.5, "RPBE": -0.46}}, "top_above_the_products_eV": {"covered": {"rev-vdW-DF2": 1.78, "r²SCAN+rVV10": 2.06, "optB88-vdW": 1.62, "RPBE": 1.51, "range": "0.55 eV, 32% of their mean size (0.44 eV without RPBE)"}, "clean": {"rev-vdW-DF2": 1.75, "r²SCAN+rVV10": 1.91, "optB88-vdW": 1.72, "RPBE": 1.6}}, "reaction_energy_eV": {"covered": {"rev-vdW-DF2": -0.99, "r²SCAN+rVV10": -1.3, "optB88-vdW": -0.8, "RPBE": -0.24, "range": "1.06 eV, 127% of their mean size (0.50 eV without RPBE)", "signs": "agree"}, "clean": {"rev-vdW-DF2": -1.5, "r²SCAN+rVV10": -1.63, "optB88-vdW": -1.49, "RPBE": -1.39}}, "rise_of_the_top_from_the_clean_face_eV": {"rev-vdW-DF2": 1.51, "r²SCAN+rVV10": 1.41, "optB88-vdW": 1.64, "RPBE": 2.42, "range": "1.01 eV, 58% of their mean size (0.23 eV without RPBE)", "signs": "agree"}, "rates": {"about": "By transition-state theory, at kT/h over the highest in free energy of the top and the two sides, with no tunnelling, diffusion or count of equivalent paths. Where two fragments meet, a constant is per site, and is to be multiplied by both coverages. The adsorbate's atoms vibrate harmonically on a rigid slab, with imaginary modes and those under 50 cm⁻¹ raised to that, which understates the entropy of what is loosely bound. They leave out the layer's own vibrations and the entropy of its arrangements.", "°C": [200, 300, 400], "forward": {"rev-vdW-DF2_zero_point_change_to_the_top_eV": -0.1, "rev-vdW-DF2_prefactor_over_the_top_at_300_°C_per_s": "4.1e+12", "log10_rate_constant_per_s": {"rev-vdW-DF2": [5.2, 6.6, 7.5], "r²SCAN+rVV10": [5.5, 6.8, 7.7], "optB88-vdW": [5.0, 6.4, 7.4], "RPBE": [0.1, 2.3, 3.9], "range": [5.4, 4.5, 3.8], "range_without_RPBE": [0.5, 0.4, 0.3]}}, "backward": {"rev-vdW-DF2_zero_point_change_to_the_top_eV": 0.01, "rev-vdW-DF2_prefactor_over_the_top_at_300_°C_per_s": "6.0e+12", "log10_rate_constant_per_s": {"rev-vdW-DF2": [-6.3, -3.0, -0.6], "r²SCAN+rVV10": [-9.3, -5.4, -2.7], "optB88-vdW": [-4.6, -1.5, 0.6], "RPBE": [-3.5, -0.6, 1.4], "range": [5.8, 4.8, 4.1], "range_without_RPBE": [4.7, 3.9, 3.3]}}, "from_the_gas": {"about": "Of an ideal gas that is trapped at every collision, and then either leaves or takes this step, on 15 sites a nm². It assumes a free way to where the path begins, which may be a ready hole in the layer, so the real chance may be orders of magnitude lower.", "collisions_per_site_and_s_at_10_Pa": [12000.0, 11000.0, 10000.0], "log10_chance_per_collision_if_the_way_in_is_free": {"rev-vdW-DF2": [-5.8, -5.6, -5.5], "r²SCAN+rVV10": [-2.5, -2.9, -3.1], "optB88-vdW": [-6.6, -6.2, -6.0], "RPBE": [-25.9, -22.2, -19.6], "range": [23.4, 19.3, 16.5], "range_without_RPBE": [4.1, 3.3, 2.9]}}}, "in_rev-vdW-DF2": {"apart": {"HCOOH*": "O to 2 Mo", "HCO*": "C to 3 Mo; O to 3 Mo", "OH*": "O to 3 Mo"}, "along_the_path": {"before": {"eV_against_the_top_on_the_structures_mesh": -0.2, "parting_C2–O4_Å": 1.46, "bonded": "O to 2 Mo (×2); C to 2 Mo"}, "top": {"eV_against_the_top_on_the_structures_mesh": 0.0, "parting_C2–O4_Å": 1.88, "bonded": "O to 2 Mo (×2); C to 2 Mo"}, "after": {"eV_against_the_top_on_the_structures_mesh": -1.27, "parting_C2–O4_Å": 3.27, "bonded": "O to 2 Mo; C to 3 Mo; O to 3 Mo"}}, "at_the_top": {"bonds_to_the_slab_Å": {"O1–Mo(s)": [2.17, 2.35], "C2–Mo(s)": [2.21, 2.4], "O4–Mo(s)": [2.16, 2.21]}, "own_bonds_Å": {"O1–C2": 1.3, "C2–H3": 1.1, "O4–H5": 0.98}, "bader_charge_e": -0.93, "bader_charges_e": {"O1": -1.11, "C2": 0.51, "H3": 0.13, "O4": -1.06, "H5": 0.6}, "work_function_eV": {"the_layer_alone": 6.63, "with_it": 6.39}, "wavenumbers_cm-1": "204i 179 207 288 335 400 430 505 579 834 1005 1220 1264 2960 3499", "to_the_nearest_spectators_Å": ["H5–C(l) 2.30", "O4–C(l) 2.83", "C2–C(l) 2.84"], "structure_Å": "O1 0.00 0.00 1.74; C2 0.92 0.91 1.78; H3 1.08 1.40 2.75; O4 2.59 0.04 1.71; H5 3.17 0.22 2.49; Mo(s) -0.55 1.45 -0.03; Mo(s) 0.37 -1.10 -0.09; Mo(s) 2.18 1.42 0.04; Mo(s) 3.17 -1.11 -0.02; C(l) 4.86 1.65 1.89; C(l) 5.05 -1.35 1.81; C(l) -0.54 3.34 1.75"}}, "notes": ["In RPBE the reactant lies above the free molecule at this structure, so barriers and rates from that state mean little there."], "doubts": ["The barrier to getting through the layer from the gas has no estimate here, and may be what limits this step."], "run_times": ["a search for a fragment's layers with the learned potential PET-MAD (104 atoms): 2,762 s on 16 vCPUs (AMD EPYC).", "anneals by molecular dynamics, and relaxations with a learned potential, and not DFT (88 atoms): 91 s on one shared H100.", "relaxations with a learned potential, and not DFT (88 atoms): 1 s on one shared H100.", "rev-vdW-DF2 relaxation of a slab in our DFT code, 4 runs (88 atoms): 81 to 189 s each on 16 vCPUs (AMD EPYC).", "rev-vdW-DF2 single point on a slab in our DFT code, with a search for lower electronic states, 3 runs (88 to 93 atoms): 35 to 515 s each on 16 vCPUs (AMD EPYC, Intel Xeon).", "a search for a fragment's poses with the learned potential PET-MAD (69 atoms): 295 s on 16 vCPUs (AMD EPYC).", "a search for a step's saddles with the learned potential PET-MAD, 2 runs (69 to 93 atoms): 391 to 1,329 s each on 16 vCPUs (AMD EPYC).", "a search for a fragment's poses among spectators with the learned potential PET-MAD (93 atoms): 405 s on 16 vCPUs (Intel Xeon).", "rev-vdW-DF2 search for a saddle and its ends in our DFT code, with the learned potential PET-MAD choosing the steps (93 atoms): 885 s on 16 vCPUs (AMD EPYC).", "r²SCAN+rVV10 single point on a slab in our DFT code, with a search for lower electronic states, 2 runs (88 to 93 atoms): 129 to 311 s each on 16 vCPUs (AMD EPYC, Intel Xeon).", "optB88-vdW single point on a slab in our DFT code, with a search for lower electronic states, 2 runs (88 to 93 atoms): 55 to 106 s each on 16 vCPUs (AMD EPYC, Intel Xeon).", "RPBE single point on a slab in our DFT code, with a search for lower electronic states, 2 runs (88 to 93 atoms): 42 to 137 s each on 16 vCPUs (AMD EPYC, Intel Xeon).", "rev-vdW-DF2 force constants of an adsorbate by finite differences in our DFT code (93 atoms): 722 s on 16 vCPUs (AMD EPYC)."]}